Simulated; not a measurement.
{"series": "Capture at the levels of Cl_O–Y_Al in α-Al₂O₃", "what_changes": "the charge", "about": "These values are gathered from the members' own records, and the series may have further members that aren't given here. A pair of members is compared in the methods that have both. The methods disagree on it if two put it in opposite orders, each by more than any stated margin, and it's otherwise too close to tell if one is within that margin. Signs are counted likewise. A percentage is null where the mean size is within the margin. Agreement between methods doesn't show that they're right.", "quantities": [{"quantity": "the level above the valence band, in eV", "methods_and_checks": ["DFT, in supercells of 120 to 224 sites, with the screened hybrid HSE06, r²SCAN with 1/ε∞ of exact exchange (DD-r²SCAN), the middle-range hybrid HISS and plain r²SCAN. Each has its own band edges and its own curves, along the line between the two charges' minima. A small v is a vacancy. HSE06's levels passed their lab check, missing 55 measured ones, mostly in Si, Ge and GaN, by 0.13 eV on average (10% of the gap), while HISS's and r²SCAN's failed it. HSE06's differences within a host missed by 0.14 eV, nearly their own mean size, its only three in oxides were about 0.4 eV too shallow, and no gate oxide or silicon nitride was checked."], "members": [{"member": "(+2/+1)", "note": "Its own record has further notes. It's outside the gap in r²SCAN.", "HSE06": 0.29, "DD-r²SCAN": 1.31, "HISS": 0.77, "r²SCAN": -0.3}, {"member": "(+1/0)", "note": "0 is never the stable charge. It's outside the gap in r²SCAN.", "HSE06": 7.98, "DD-r²SCAN": 9.14, "HISS": 8.75, "r²SCAN": 7.18}, {"member": "(0/-1)", "note": "0 is never the stable charge. Its own record has further notes. The search for starts, in HSE06 or r²SCAN, met a state well under its own lowest Cl_O–Y_Al(-1), at this charge or another, in which the host had rearranged further or another defect had formed. That state wasn't taken as a start.", "HSE06": 7.79, "DD-r²SCAN": 9.0, "HISS": 8.58, "r²SCAN": 7.13}], "agreement": {"margin": 0.03, "all methods": {"on_each_member's_sign": {"agree": 2}, "on_each_pair's_order": {"agree": 3, "disagree": 0}}, "DD-r²SCAN against HSE06": {"on_each_member's_sign": {"agree": 3, "disagree": 0}, "on_each_pair's_order": {"agree": 3, "disagree": 0}, "mean_difference": 1.13, "mean_absolute_difference_as_percent_of_the_mean_size": 21.1, "mean_absolute_difference_in_changes_between_members_as_percent_of_their_mean_size": 2.5}, "HISS against HSE06": {"on_each_member's_sign": {"agree": 3, "disagree": 0}, "on_each_pair's_order": {"agree": 3, "disagree": 0}, "mean_difference": 0.68, "mean_absolute_difference_as_percent_of_the_mean_size": 12.7, "mean_absolute_difference_in_changes_between_members_as_percent_of_their_mean_size": 4.0}, "r²SCAN against HSE06": {"on_each_member's_sign": {"agree": 2}, "on_each_pair's_order": {"agree": 3, "disagree": 0}, "mean_difference": -0.683, "mean_absolute_difference_as_percent_of_the_mean_size": 12.8, "mean_absolute_difference_in_changes_between_members_as_percent_of_their_mean_size": 2.7}}}, {"quantity": "the mean of the two charges' relaxation energies, in eV", "methods_and_checks": ["DFT, in supercells of 120 to 224 sites, with the screened hybrid HSE06, r²SCAN with 1/ε∞ of exact exchange (DD-r²SCAN), the middle-range hybrid HISS and plain r²SCAN. Each has its own band edges and its own curves, along the line between the two charges' minima. A small v is a vacancy. These missed their lab check: 20 in HSE06, mostly in GaN, were too large by 0.17 eV on average (53% of their mean), as an offset and not a factor, though changes within a host were good to 28%."], "members": [{"member": "(+2/+1)", "note": "Its own record has further notes. HSE06's, DD-r²SCAN's, HISS's and r²SCAN's rest on an extended curve.", "HSE06": 1.56, "DD-r²SCAN": 1.84, "HISS": 1.81, "r²SCAN": 0.93}, {"member": "(+1/0)", "note": "0 is never the stable charge. HSE06's, DD-r²SCAN's, HISS's and r²SCAN's rest on an extended curve.", "HSE06": 1.1, "r²SCAN": 1.06}, {"member": "(0/-1)", "note": "0 is never the stable charge. Its own record has further notes. In HSE06, DD-r²SCAN, HISS and r²SCAN the relaxation energy of Cl_O–Y_Al(-1) is from a calculated point that the curves leave out, where the carrier has partly spread.", "HSE06": 2.24, "DD-r²SCAN": 2.59, "HISS": 2.63, "r²SCAN": 2.03}]}, {"quantity": "the classical barrier to capturing an electron, in eV, where the level is in the gap and the curves give one under 2.5", "methods_and_checks": ["DFT, in supercells of 120 to 224 sites, with the screened hybrid HSE06, r²SCAN with 1/ε∞ of exact exchange (DD-r²SCAN), the middle-range hybrid HISS and plain r²SCAN. Each has its own band edges and its own curves, along the line between the two charges' minima. A small v is a vacancy. These missed their lab check: half of 16 in HSE06 were 0.12 to 2.3 eV where the measured activation energy is under 0.09, so a high one doesn't show that the real capture is slow."], "members": [{"member": "(+2/+1)", "note": "Its own record has further notes. HSE06's is over 2.5."}, {"member": "(+1/0)", "note": "0 is never the stable charge. HSE06's, DD-r²SCAN's and HISS's rest on an extended curve.", "DD-r²SCAN": 0.01, "HISS": 0.06}, {"member": "(0/-1)", "note": "0 is never the stable charge. Its own record has further notes. DD-r²SCAN's rests on an extended curve."}]}]}